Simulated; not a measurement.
{"formula": "Zn3In2F8", "space_group": "C2/m", "property": "effective masses", "method": {"name": "r²SCAN+rVV10 without spin–orbit coupling or phonons, as the bare bands' conductivity masses, averaged over each edge's carriers at 300 K", "program": "The DFT code and BoltzTraP2 26.3.1", "known_error": "In our tests against HSE06 with spin–orbit coupling, r²SCAN's mean masses were 8% off for the electrons of 12 semiconductors and 13% off for the holes of nine, which were mostly too light."}, "notes": ["The layers lie in the bc plane.", "A carrier's mass is the harmonic mean over directions.", "The distance to the next band is the least at one k-point, among the states within 0.1 eV of the edge.", "Coordinates of k are in the reciprocal axes of the conventional cell.", "The remaining notes are on the crystal's structure and ground state.", "The gap of a halide in r²SCAN+rVV10 is typically 25 to 35% too narrow, by our tests."], "caution": "Some of these results are doubtful; see the notes after them.", "values": {"electron_mass_mₑ": 0.76, "electron_masses_by_direction_mₑ": {"at 3° from c": 0.63, "at 3° from the normal to the bc plane": 0.8, "along b": 0.92}, "electron_mass_within_layers_mₑ": 0.74, "electron_density_of_states_mass_mₑ": 1.6, "effective_density_of_conduction_states_at_300_K_per_cm3": 5.1e+19, "conduction_bottom_at": "near k = (1, 0.15, 0)", "distance_to_the_next_conduction_band_eV": 0.06, "hole_mass_mₑ": 1.7, "hole_masses_by_direction_mₑ": {"along b": 1.2, "at 13° from [10−1]": 1.3, "at 31° from the normal to the ab plane": 5.8}, "hole_mass_within_layers_mₑ": 1.5, "hole_density_of_states_mass_mₑ": 2.8, "effective_density_of_valence_states_at_300_K_per_cm3": 1.2e+20, "valence_top_at": "near k = (0.22, 0, 0.11)", "distance_to_the_next_valence_band_eV": 1.15}, "structure": {"cell": {"a": 14.21, "b": 6.067, "c": 5.247, "beta": 108.76}, "sites": [["Zn", "2a", 0, 0, 0], ["Zn", "4h", 0, 0.257, 0.5], ["In", "4i", 0.3077, 0, 0.8385], ["F", "4i", 0.0761, 0, 0.399], ["F", "4i", 0.4137, 0, 0.5643], ["F", "8j", 0.0788, 0.2413, 0.8953]], "relaxed_in": "r²SCAN+rVV10", "starting_structure": "a calculated one from the Alexandria database"}, "ground_state": {"method": "r²SCAN+rVV10", "program": "dft", "energy_above_hull_meV_per_atom": 62, "magnetic_order": "none"}, "notes_on_the_results": {"notes": ["HSE06 puts the conduction bottom at zone-boundary point k = (0.5, 0.5, −0.5), so the electrons' masses may differ from these.", "HSE06 puts the valence top at Γ, so the holes' masses may differ from these."]}, "run_times": {"this_property": ["r²SCAN+rVV10 single point with band energies, 5 runs (13 atoms, 48 k-points): from 7 s (bands at 70 k-points) to 18 s (bands at 320 k-points) on 16 vCPUs (AMD EPYC), summing to 70 s.", "r²SCAN+rVV10 single point with band energies (13 atoms, 48 k-points, bands at 2 k-points): 9 s on 4 vCPUs (AMD EPYC).", "BoltzTraP2, band interpolation and Boltzmann transport (13 atoms, 3 bands, 566 irreducible k-points): 7 s on 4 vCPUs (AMD EPYC).", "Together these used 20 vCPU-minutes."]}}